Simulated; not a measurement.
{"material": "amorphous SiO₂/largely crystalline HfO₂ with an oxide layer of 50% La and 50% U", "family": "dipole layers between amorphous silica and largely crystalline hafnia", "design": {"dopant": "U", "codopant": "La", "share": 50}, "added_cations_1e14_per_cm2": {"La": 3.63, "U": 3.63}, "method": "Learned potentials made this structure. NEP89 quenched the two films, and PET-MAD relaxed them, and then, with every mass set to 25 u, melted the middle of the stack at 5000 K, held it at 3200 K for 4.5 ps, cooled it to 1400 K in 9 ps and then to 100 K, and relaxed it. r²SCAN at 500 eV (PAW, Γ point, dipole correction) then relaxed it for up to 12 steps, towards 0.12 eV/Å. Atoms tagged 0 stayed where the potentials put them, and those tagged 2 moved as one body. The undoped stacks' and crystalline oxides' values were calculated beforehand in the DFT code, with the same PAW files. A threshold shift is the vacuum step of a blank, which is the same stack with a layer of HfO₂, less this stack's.", "check_against_measurements": "This method missed its check: for six elements, differences between mean shifts were 0.32 V off, where 0.25 was allowed and predicting no change gives 0.44. That supports a large change's direction, and not its size. The other quantities are unchecked. No measured shift was compared for U.", "limits": "There is no silicon channel, gate metal or fixed charge, and the layer was put at the interface by hand. The potentials have no explicit long-range electrostatics. PET-MAD's energies favour large dipoles more than r²SCAN's do, so it probably exaggerates differences between layers. The slab's free faces can set its gap. The melt's height is fixed by an assumed volume for each oxide, which the added thickness mostly repeats.", "note": "This is one small glass. Its step scatters from glass to glass by 0.6 to 1.2 V, depending on the layer, so only the mean of many is a prediction. A state's shares are as the DFT code divides it among the atoms, and another division would give other shares.", "zero_of_the_shifts": "The blank only adds HfO₂ to HfO₂, which should shift nothing, yet its vacuum step lies 0.26 ± 0.05 V from that of the stack with no layer, for an unknown cause. So the zero of these shifts is unsure by about that much, and those from the blank were mostly more negative than the measured ones.", "threshold_shift_of_all_cells_V": {"mean": -0.339, "standard_error": 0.064, "cells": 125, "mean_from_the_stack_with_no_layer": -0.081}, "r2SCAN": {"vacuum_step_hafnia_less_silica_eV": -2.55, "slab_gap_eV": 1.297, "highest_filled_state_shares": {"O": 0.95, "Si": 0.03, "Hf": 0.0, "U": 0.0, "La": 0.02}, "lowest_empty_state_shares": {"O": 0.09, "Si": 0.0, "Hf": 0.0, "U": 0.9, "La": 0.0}, "threshold_shift_V": 0.654, "largest_force_left_eV_per_angstrom": 0.844, "dopants": {"La": {"effective_coordination_number": 5.36, "oxygen_bond_angstrom": 2.429, "share_of_its_oxygens_on_Si": 0.52, "share_of_its_oxygens_on_Hf": 0.43}, "U": {"effective_coordination_number": 4.12, "oxygen_bond_angstrom": 1.982, "share_of_its_oxygens_on_Si": 0.28, "share_of_its_oxygens_on_Hf": 0.44}}, "Si_O_Si_bridges": 38, "oxygens_on_one_Si": 20, "O_O_bonds": 0}, "structure_from_the_learned_potentials": {"cell_angstrom": [10.5, 10.5, 30.0], "elements": "O O O O Si Si O Si Si Si Si O O Si O O O O Si O O O Si O O O Si Si O Si Si Si Si O O O O Si O O O Si O Si O O O O Si O O O O O O Si Si O Si O O O O O Si O O O O Si O O Hf O O O O O O O O O O O O O O Hf O Hf O Hf O O Hf O O O O O Hf Hf O Hf O O O O O Hf O Hf Hf Hf O Hf O Hf O Hf O O O O O O Hf Hf Hf O Hf O O O Hf Hf Hf O O O O Hf Hf O O O U U O U O O O O O La La La O O O O La O O O O O U O", "tags": "11100110101111110100100100100100010101110111101110000011010011101010010111211112112221122211221212112121222222211222121212121112221211212112111211111111111111111111111111", "positions_angstrom": [[6.39, 2.748, 12.218], [9.33, 0.818, 18.966], [1.013, 7.761, 18.331], [1.158, 9.436, 7.26], [10.282, 9.322, 8.066], [8.32, 8.099, 14.968], [2.638, 0.382, 10.375], [3.871, 9.848, 6.574], [2.615, 5.003, 12.4], [7.702, 5.45, 6.526], [3.938, 0.162, 9.443], [4.239, 7.469, 10.962], [4.008, 4.481, 11.903], [4.492, 9.22, 18.64], [3.19, 9.258, 12.789], [6.801, 7.648, 10.977], [6.388, 6.367, 6.327], [1.431, 5.0, 11.286], [8.786, 3.986, 8.919], [4.925, 8.612, 6.404], [10.301, 4.429, 9.292], [4.45, 1.598, 8.896], [5.206, 7.167, 7.087], [9.599, 7.527, 15.781], [5.641, 7.363, 8.652], [8.546, 9.056, 5.486], [4.514, 9.82, 13.645], [4.771, 2.083, 7.383], [7.656, 3.997, 5.791], [1.328, 4.324, 9.8], [1.164, 9.407, 5.648], [3.706, 4.853, 7.983], [9.131, 0.048, 5.889], [4.867, 4.774, 9.093], [3.899, 6.18, 7.047], [7.995, 3.545, 10.231], [9.299, 10.493, 7.519], [5.823, 2.065, 13.542], [5.146, 9.728, 10.082], [7.02, 7.354, 15.648], [9.624, 7.906, 7.606], [0.262, 8.744, 11.067], [5.47, 8.932, 17.426], [8.047, 8.342, 11.868], [0.045, 9.451, 9.627], [0.422, 7.996, 5.24], [1.994, 2.855, 9.952], [1.077, 5.419, 16.258], [5.478, 8.122, 10.108], [3.931, 3.467, 7.151], [6.352, 2.299, 7.25], [4.395, 0.877, 6.339], [0.125, 0.099, 5.183], [2.744, 9.601, 5.39], [8.405, 5.289, 17.099], [1.558, 1.556, 10.797], [9.46, 7.758, 5.97], [1.679, 7.962, 10.991], [7.792, 2.586, 6.597], [8.871, 6.288, 5.75], [8.197, 7.766, 13.386], [7.875, 9.917, 11.743], [4.142, 9.931, 15.236], [8.246, 1.367, 5.607], [8.498, 0.798, 14.96], [8.867, 2.793, 7.808], [7.13, 1.352, 14.279], [2.251, 5.004, 8.681], [7.91, 5.144, 8.131], [2.983, 7.858, 11.926], [3.472, 9.816, 8.162], [8.269, 9.704, 15.205], [10.139, 0.939, 20.742], [6.676, 7.597, 20.006], [1.35, 9.476, 24.814], [3.239, 7.267, 16.229], [0.051, 9.168, 20.469], [0.242, 2.892, 20.515], [7.623, 4.574, 14.308], [6.592, 5.977, 24.817], [5.124, 9.925, 20.038], [5.484, 5.374, 20.281], [1.664, 7.725, 22.998], [9.408, 9.48, 24.765], [9.404, 5.985, 24.772], [2.304, 1.459, 15.159], [1.449, 0.833, 19.719], [5.445, 0.728, 24.386], [4.195, 4.235, 22.804], [8.037, 5.981, 23.295], [8.02, 9.652, 21.19], [4.872, 7.241, 20.828], [4.194, 0.728, 22.799], [6.92, 4.23, 23.002], [5.061, 8.02, 15.665], [6.919, 0.729, 23.001], [8.201, 5.934, 21.171], [4.15, 5.988, 24.762], [8.842, 7.144, 18.788], [0.153, 4.807, 18.692], [5.448, 4.229, 24.389], [3.347, 0.722, 20.353], [6.918, 7.73, 23.004], [10.183, 6.441, 17.354], [1.668, 0.728, 22.997], [9.447, 0.729, 22.811], [9.406, 2.479, 24.766], [6.593, 9.48, 24.817], [1.665, 4.232, 22.992], [2.782, 9.477, 23.281], [4.151, 9.48, 24.754], [6.802, 0.753, 20.552], [8.934, 7.867, 20.666], [0.202, 0.727, 24.392], [9.446, 4.232, 22.812], [5.444, 7.729, 24.39], [3.804, 7.841, 19.247], [0.203, 4.228, 24.393], [8.164, 4.043, 19.353], [0.2, 7.726, 24.396], [5.856, 5.675, 17.461], [1.349, 5.974, 24.816], [0.181, 6.472, 20.781], [1.349, 2.481, 24.809], [3.796, 2.34, 18.944], [2.775, 4.629, 19.469], [8.11, 2.338, 18.022], [2.785, 5.979, 23.284], [8.035, 9.479, 23.293], [4.152, 2.48, 24.753], [4.345, 3.718, 20.62], [6.593, 2.479, 24.813], [4.905, 0.765, 13.07], [2.716, 9.389, 21.167], [8.037, 2.479, 23.292], [7.21, 5.848, 19.0], [2.784, 2.481, 23.279], [6.697, 1.165, 18.641], [0.896, 2.184, 17.443], [9.447, 7.726, 22.811], [3.31, 10.286, 18.305], [9.755, 4.613, 20.584], [1.666, 7.754, 20.278], [4.194, 7.728, 22.802], [2.203, 4.342, 13.841], [8.862, 1.461, 16.382], [2.881, 5.463, 15.443], [1.765, 3.37, 18.539], [8.253, 2.038, 21.147], [1.323, 0.406, 13.909], [9.665, 1.177, 13.891], [2.827, 2.509, 21.256], [1.86, 1.687, 12.426], [6.608, 3.099, 16.913], [5.096, 2.942, 14.674], [5.996, 4.761, 10.941], [4.455, 1.772, 16.589], [8.503, 1.559, 11.686], [2.744, 6.608, 12.954], [2.991, 6.347, 21.203], [3.2, 3.833, 16.784], [9.454, 7.799, 11.216], [0.669, 10.166, 17.731], [0.792, 9.771, 15.361], [10.483, 1.44, 10.638], [5.509, 8.567, 13.722], [4.861, 5.893, 14.918], [0.422, 9.732, 12.359], [6.73, 4.974, 15.823], [5.449, 2.146, 20.955]]}, "structure_after_r2SCAN": {"cell_angstrom": [10.5, 10.5, 30.0], "elements": "O O O O Si Si O Si Si Si Si O O Si O O O O Si O O O Si O O O Si Si O Si Si Si Si O O O O Si O O O Si O Si O O O O Si O O O O O O Si Si O Si O O O O O Si O O O O Si O O Hf O O O O O O O O O O O O O O Hf O Hf O Hf O O Hf O O O O O Hf Hf O Hf O O O O O Hf O Hf Hf Hf O Hf O Hf O Hf O O O O O O Hf Hf Hf O Hf O O O Hf Hf Hf O O O O Hf Hf O O O U U O U O O O O O La La La O O O O La O O O O O U O", "tags": "11100110101111110100100100100100010101110111101110000011010011101010010111211112112221122211221212112121222222211222121212121112221211212112111211111111111111111111111111", "positions_angstrom": [[6.253, 2.411, 12.082], [8.412, 0.06, 18.715], [0.17, 7.123, 18.244], [1.158, 9.436, 7.26], [10.282, 9.322, 8.066], [7.903, 7.831, 14.983], [2.58, 0.361, 10.336], [3.871, 9.848, 6.574], [2.54, 4.954, 12.496], [7.702, 5.45, 6.526], [3.91, 0.165, 9.441], [3.947, 7.479, 10.703], [3.93, 4.33, 12.086], [3.603, 8.547, 18.403], [2.833, 9.153, 12.578], [6.525, 7.521, 11.05], [6.388, 6.367, 6.327], [1.417, 4.899, 11.31], [8.786, 3.986, 8.919], [4.925, 8.612, 6.404], [10.292, 4.441, 9.3], [4.45, 1.598, 8.896], [5.206, 7.167, 7.087], [9.124, 7.175, 15.849], [5.641, 7.363, 8.652], [8.546, 9.056, 5.486], [4.17, 9.616, 13.432], [4.771, 2.083, 7.383], [7.656, 3.997, 5.791], [1.324, 4.305, 9.795], [1.164, 9.407, 5.648], [3.706, 4.853, 7.983], [9.131, 0.048, 5.889], [4.835, 4.777, 9.131], [3.899, 6.18, 7.047], [7.974, 3.534, 10.232], [9.299, 10.493, 7.519], [5.567, 1.741, 13.348], [5.091, 9.713, 10.108], [6.533, 7.155, 15.559], [9.624, 7.906, 7.606], [-0.022, 8.549, 11.001], [4.656, 8.368, 17.238], [7.792, 8.209, 11.871], [-0.125, 9.385, 9.642], [0.422, 7.996, 5.24], [1.948, 2.816, 9.925], [0.623, 4.772, 16.589], [5.321, 8.082, 10.072], [3.931, 3.467, 7.151], [6.352, 2.299, 7.25], [4.395, 0.877, 6.339], [0.125, 0.099, 5.183], [2.744, 9.601, 5.39], [7.678, 4.741, 16.769], [1.45, 1.498, 10.7], [9.46, 7.758, 5.97], [1.352, 7.724, 10.905], [7.792, 2.586, 6.597], [8.871, 6.288, 5.75], [7.933, 7.613, 13.388], [7.687, 9.785, 11.753], [3.756, 9.655, 15.016], [8.246, 1.367, 5.607], [8.1, 0.529, 14.884], [8.867, 2.793, 7.808], [6.68, 0.883, 14.208], [2.251, 5.004, 8.681], [7.91, 5.144, 8.131], [2.724, 7.732, 11.726], [3.472, 9.816, 8.162], [8.05, 9.439, 15.332], [9.199, 0.192, 20.5], [5.75, 6.931, 19.792], [0.373, 8.786, 24.593], [2.561, 6.987, 15.92], [-0.898, 8.462, 20.39], [-0.726, 2.163, 20.286], [7.12, 4.357, 14.048], [5.615, 5.288, 24.596], [4.191, 9.238, 19.834], [4.536, 4.706, 20.049], [0.687, 7.035, 22.776], [8.43, 8.791, 24.543], [8.427, 5.295, 24.55], [1.974, 1.236, 15.016], [0.504, 0.082, 19.494], [4.468, 0.038, 24.164], [3.218, 3.545, 22.583], [7.06, 5.291, 23.074], [7.051, 8.973, 20.97], [3.934, 6.584, 20.604], [3.217, 0.038, 22.578], [5.943, 3.54, 22.78], [4.593, 7.638, 15.334], [5.942, 0.039, 22.78], [7.242, 5.256, 20.98], [3.173, 5.298, 24.541], [7.98, 6.422, 18.611], [-0.809, 4.045, 18.516], [4.471, 3.539, 24.168], [2.376, 0.028, 20.113], [5.941, 7.04, 22.782], [9.443, 5.758, 17.249], [0.69, 0.038, 22.776], [8.47, 0.039, 22.59], [8.429, 1.789, 24.545], [5.616, 8.79, 24.596], [0.688, 3.542, 22.77], [1.805, 8.787, 23.06], [3.174, 8.79, 24.533], [5.834, 0.063, 20.31], [7.972, 7.18, 20.465], [-0.775, 0.037, 24.171], [8.469, 3.542, 22.591], [4.467, 7.039, 24.168], [2.942, 7.143, 18.976], [-0.774, 3.538, 24.172], [7.246, 3.446, 19.158], [-0.777, 7.036, 24.174], [5.003, 5.097, 17.209], [0.372, 5.284, 24.594], [-0.753, 5.744, 20.613], [0.372, 1.791, 24.587], [2.866, 1.696, 18.729], [1.843, 3.996, 19.214], [7.313, 1.734, 17.973], [1.808, 5.289, 23.063], [7.058, 8.79, 23.072], [3.175, 1.79, 24.532], [3.4, 3.045, 20.424], [5.616, 1.789, 24.592], [4.513, 0.579, 12.886], [1.821, 8.68, 20.962], [7.06, 1.789, 23.07], [6.256, 5.207, 18.792], [1.807, 1.791, 23.058], [5.788, 0.53, 18.395], [0.221, 1.475, 17.149], [8.47, 7.036, 22.59], [2.431, 9.623, 18.084], [8.823, 3.907, 20.42], [0.705, 7.072, 20.175], [3.217, 7.038, 22.58], [1.954, 4.423, 13.945], [8.228, 1.319, 16.281], [2.533, 5.05, 15.839], [0.891, 2.739, 18.254], [7.3, 1.338, 20.858], [1.013, 0.197, 13.773], [9.304, 0.929, 13.876], [1.875, 1.826, 21.024], [1.551, 1.562, 12.367], [5.857, 2.597, 16.872], [4.874, 2.688, 14.478], [5.895, 4.603, 11.011], [3.95, 1.122, 16.527], [8.418, 1.405, 11.449], [2.701, 6.572, 12.831], [2.068, 5.653, 20.99], [2.744, 3.277, 16.608], [9.163, 7.636, 11.168], [-0.223, 9.397, 17.4], [0.514, 9.497, 15.203], [10.395, 1.362, 10.42], [5.156, 8.354, 13.489], [4.37, 5.61, 14.821], [0.111, 9.573, 12.272], [6.06, 4.323, 15.536], [4.51, 1.481, 20.74]]}, "run_times": ["melt and quench of 2 cells with the learned potential PET-MAD, 64 runs (170 atoms): 2,102 to 7,234 s each on 4 vCPUs (AMD EPYC, Intel Xeon).", "r²SCAN relaxation, 128 runs (170 atoms): 391 to 4,549 s each on 16 vCPUs (AMD EPYC, Intel Xeon).", "HSE06 single point, 4 runs (170 atoms): 601 to 2,364 s each on 16 vCPUs (AMD EPYC, Intel Xeon)."]}